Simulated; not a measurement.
{"formula": "Nb4C3As", "space_group": "P6_3/mmc", "property": "optical response and colour of a metal", "method": {"name": "r²SCAN", "program": "dft", "known_error": "In our tests on 21 metals, its reflectance near 633 nm missed the measured one by 4 percentage points in the median, but by 19 to 28 in copper, TiN and AuAl₂, and in an earlier test by 38 in VN."}, "notes": ["The spectrum is that of independent particles, without local fields or spin–orbit coupling. The free electrons' damping isn't calculated, but taken as 0.1 eV. The transitions between bands are smeared by 0.1 eV, and their lifetimes, which would smooth peaks and dips, are left out.", "A reflectance is a flat surface's at normal incidence, and the colour is that of its mirror reflection in daylight. They and ε are means over polarisations. The film is free-standing and has that mean ε, and the sunlight is AM1.5G. The sphere is far smaller than the wavelength, and a value for a range is a mean over photon energy.", "The lowest plasmon is taken as the first energy at which ε₁ rises through zero with an ε₂ under 2, or under 5 if that zero is sharp. The strongest peak of energy loss can lie far higher. Over 8 eV ε₁ often grazes zero, so the plasmon can be many eV wide, and another zero could have counted. Its energy hasn't been tested against measurement."], "structure": {"cell": {"a": 3.227, "c": 22.591}, "sites": [["Nb", "4e", 0, 0, 0.1655], ["Nb", "4f", "1/3", "2/3", 0.0589], ["C", "2a", 0, 0, 0], ["C", "4f", "1/3", "2/3", 0.6137], ["As", "2c", "1/3", "2/3", 0.25]], "relaxed_in": "r²SCAN", "starting_structure": "a calculated one from the Open Quantum Materials Database"}, "values": {"unscreened_plasma_energy_of_free_electrons_eV": 3.6, "least_unscreened_plasma_energy_over_polarisations_eV": 3.51, "polarisation_of_plasmon_and_onset": "none, as they are those of the mean ε", "lowest_plasmon_eV": 22.41, "interband_onset_eV": null, "reflectance_percent": {"450 nm": 56, "550 nm": 61, "633 nm": 65, "650 nm": 65}, "permittivity_at_633_nm": {"ε1": -6.4, "ε2": 33}, "interband_ε2": {"0.5 eV": 58, "0.75 eV": 44, "1 eV": 39, "1.25 eV": 42, "1.5 eV": 38, "2 eV": 31, "3 eV": 14, "5 eV": 10}, "plasmonic_quality_−ε1/ε2_at_633_nm": 0.2, "colour_CIELAB": {"L*": 82, "a*": 0, "b*": 5, "C*": 5}, "sunlight_absorbed_by_an_opaque_piece_percent": 39, "daylight_through_a_10_nm_film_percent": 16, "width_of_hyperbolic_range_eV": 0.0, "absorption_of_a_small_sphere_in_water_um2_per_um3": {"400 to 700 nm": 13, "700 to 1350 nm": 3.2}, "mean_interband_ε2_from_800_to_2500_nm": 43}, "ground_state": {"method": "r²SCAN", "program": "dft", "energy_above_hull_meV_per_atom": 22, "magnetic_order": "none"}, "notes_on_the_results": {"notes": ["The free electrons' plasma energy is 3.60 eV (3.6 across c and 3.5 along c). The mean ε₁ first rises through zero at 0.64 eV, but with an ε₂ of 53 that is too damped to count as a plasmon. The lowest zero that is sharp, or has little loss, is the plasmon at 22.41 eV.", "The mean ε₂ of the transitions between bands is already over 1 at 0.3 eV, the lowest energy that is looked at, so no onset is given. A clear window, in which it stays under 1 just above the plasmon, is looked for only where the plasmon lies under 5 eV.", "At 633 nm, depending on the polarisation, it reflects 63% across c and 68% along c, a contrast of 5 points.", "The absorption of a small sphere of it in water has no strong, clear peak between 0.5 and 5 eV, but rises to 45 μm² per μm³ by 5 eV. The sphere's plasmon needs ε₁ near −3.5 and a small ε₂.", "From 4.76 eV to 5.31 eV, ε₁ is negative for one polarisation and positive for another, and that is the widest of several such stretches. But to count as hyperbolic it has to be larger in size than ε₂ in both, and no such range is 0.05 eV wide. Within that stretch it comes nearest at 5.12 eV, where ε is −0.48 + 10i across c and 1.8 + 9.8i along c."]}, "run_times": {"this_property": ["r²SCAN single point with independent-particle optics (16 atoms, 392 k-points, 189 bands, k·p interpolation between the k-points): 3.5 min on 4 vCPUs (AMD EPYC)."]}}